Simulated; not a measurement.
{"formula": "PtTe5", "space_group": "C2/m", "property": "band gap", "method": {"name": "HSE06, without phonons or spin–orbit coupling, but for the values that name the coupling", "program": "dft", "known_error": "In our tests HSE06 closed several narrow gaps, of up to 0.3 eV, and an optical one of 0.75 eV. A zero can also be false where the real crystal has a lower symmetry."}, "notes": ["The calculation keeps the crystal's symmetry, so it could miss a gap that needs orbitals or charges to order, or atoms to pair."], "caution": "The crystal's structure or ground state is in some doubt; see the notes after the results.", "values": {"band_gap_eV": 0.0, "band_gap_with_spin_orbit_eV": 0.0}, "structure": {"cell": {"a": 12.683, "b": 4.068, "c": 7.829, "beta": 121.25}, "sites": [["Pt", "2a", 0, 0, 0], ["Te", "2d", 0, 0.5, 0.5], ["Te", "4i", 0.1614, 0, 0.8579], ["Te", "4i", 0.374, 0, 0.7456]], "relaxed_in": "r²SCAN+rVV10", "starting_structure": "a calculated one from the Alexandria database"}, "ground_state": {"method": "r²SCAN+rVV10", "program": "dft", "energy_above_hull_meV_per_atom": 66, "band_gap_eV": 0.0, "band_gap_with_spin_orbit_eV": 0.0, "magnetic_order": "none"}, "notes_on_the_results": {"notes": ["When HSE06 is made self-consistent with spin–orbit coupling, there is still no gap.", "The remaining notes are on the crystal's structure and ground state.", "Another structure of this formula, one from Alexandria in space group P2/m, lies 28 meV per atom below the crystal."]}, "run_times": {"this_property": ["HSE06 single point with band energies (6 atoms, 108 k-points, bands at 14 k-points): 3.8 min on 16 vCPUs (AMD EPYC).", "HSE06 single point (6 atoms, 108 k-points): 81 s on 16 vCPUs (AMD EPYC).", "r²SCAN+SOC single point with band energies (6 atoms, 189 k-points, with a search for the band edges over many further k-points): 33 s on 16 vCPUs (AMD EPYC).", "HSE06+SOC single point with band energies (6 atoms, 108 k-points, bands at 4 k-points): 71 min on 16 vCPUs (AMD EPYC).", "r²SCAN single point, 2 runs (6 atoms): 8 s (60 k-points) and 25 s (540 k-points) on 4 vCPUs (AMD EPYC).", "r²SCAN single point with band energies (6 atoms, 288 k-points, bands at 386 k-points): 12 s on 16 vCPUs (AMD EPYC).", "Together these used 21 vCPU-hours."]}}